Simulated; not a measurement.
{"formula": "RbHf2Br9", "space_group": "P2/c", "property": "Bader charges", "method": {"name": "r²SCAN+rVV10, with Bader's analysis of the density", "program": "our DFT code", "known_error": "In our tests on over 100 crystals, our DFT code's and VASP's mean charges of an element differed by 0.01 e in the median, and by about 0.3 e at most, in perchlorates, where our DFT code's match a calculation with all the electrons."}, "notes": ["Sites are numbered by element in the order of the structure's list, and are given only where an element's atoms differ by 0.05 e or more.", "A Bader charge is not an oxidation state: in a salt it's usually smaller, and in an alloy it also counts how the atoms share the space.", "Our own script averages the atoms' charges, and gives any maximum of the density on a bond between two like atoms of a non-metal or metalloid to those atoms.", "The values leave out spin–orbit coupling.", "The remaining notes are on the crystal's structure and ground state.", "The gap of a halide in r²SCAN+rVV10 is typically 25 to 35% too narrow, by our tests."], "values": {"mean_charges_e": {"Rb": 0.89, "Hf": 2.29, "Br": -0.61}, "charges_of_unlike_sites_e": {"Br1": -0.62, "Br2": -0.6, "Br3": -0.61, "Br4": -0.58, "Br5": -0.64}, "mean_basin_volumes_Å3": {"Rb": 30.5, "Hf": 12.6, "Br": 36.9}}, "structure": {"cell": {"a": 9.884, "b": 6.639, "c": 12.816, "beta": 112.66}, "sites": [["Rb", "2e", 0, 0.0885, 0.25], ["Hf", "4g", 0.3222, 0.2433, 0.6315], ["Br", "2f", 0.5, 0.4535, 0.25], ["Br", "4g", 0.1034, 0.3977, 0.6552], ["Br", "4g", 0.2001, 0.0884, 0.0548], ["Br", "4g", 0.2904, 0.4007, 0.4469], ["Br", "4g", 0.4124, 0.0873, 0.8464]], "relaxed_in": "r²SCAN+rVV10", "starting_structure": "a calculated one from the Materials Project"}, "ground_state": {"method": "r²SCAN+rVV10", "program": "our DFT code", "energy_above_hull_meV_per_atom": 3, "magnetic_order": "none"}, "run_times": {"this_property": ["Our DFT code, r²SCAN+rVV10 single point with Bader charges (24 atoms, 48 k-points): 28 s on 16 vCPUs (AMD EPYC)."]}}